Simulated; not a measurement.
{"formula": "Sr2Au3Sb", "space_group": "Fmmm", "property": "Bader charges", "method": {"name": "r²SCAN, with Bader's analysis of the density", "program": "our DFT code", "known_error": "In our tests on over 100 crystals, our DFT code's and VASP's mean charges of an element differed by 0.01 e in the median, and by about 0.3 e at most, in perchlorates, where our DFT code's match a calculation with all the electrons."}, "notes": ["A Bader charge is not an oxidation state: in a salt it's usually smaller, and in an alloy it also counts how the atoms share the space.", "Our own script averages the atoms' charges, and gives any maximum of the density on a bond between two like atoms of a non-metal or metalloid to those atoms.", "Electrons between the atoms, as in an electride, count as an atom's unless the density has a maximum there.", "The values leave out spin–orbit coupling."], "values": {"mean_charges_e": {"Sr": 1.47, "Au": -0.78, "Sb": -0.59}, "mean_basin_volumes_Å3": {"Sr": 19.3, "Au": 29.8, "Sb": 33.4}}, "structure": {"cell": {"a": 8.211, "b": 9.533, "c": 16.496}, "sites": [["Sr", "8f", 0.25, 0.25, 0.25], ["Sr", "8g", 0.2352, 0, 0], ["Au", "8i", 0, 0, 0.1676], ["Au", "16m", 0, 0.2492, 0.0833], ["Sb", "8i", 0, 0, 0.336]], "relaxed_in": "r²SCAN", "starting_structure": "a calculated one from the Alexandria database"}, "ground_state": {"method": "r²SCAN", "program": "our DFT code", "energy_above_hull_meV_per_atom": 43, "magnetic_order": "none"}, "run_times": {"this_property": ["Our DFT code, r²SCAN single point with Bader charges (12 atoms, 252 k-points): 33 s on 4 vCPUs (AMD EPYC)."]}}